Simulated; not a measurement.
{"formula": "Ca3WO6", "space_group": "R-3", "property": "point defect", "of": {"defect": "interstitial H"}, "method": {"name": "r²SCAN supercell at one k-point, searched from several starting structures in PBEsol, corrected for its size, and set against HSE06's band edges", "program": "VASP 6.6.1, with our DFT code for the band edges and the permittivity, and pydefect 0.10.1 for the correction"}, "notes": ["Charges from +1 to −1 were calculated, in a supercell of 80 atoms whose images lie 11.0 Å apart. There, at one mean-value k-point, away from Γ, VASP relaxed twelve defect structures with PBEsol, and then, with r²SCAN, the best at each charge that the defect held. A relaxation stops, often at its first step in the second functional, once it is predicted to gain under 4 meV more in the first or 8 meV in the second, and that gain is counted. One that runs out of steps may have up to 50 meV left. The size correction (after Kumagai and Oba) uses a static permittivity of 12.3 to 14.2 by axis.", "Only its likeliest places were calculated, so a lower one may have been missed. Only the nearest neighbours are listed, so longer bonds may be left out. In such a compound of W, HSE06's gap may be too wide as well as too narrow, and the levels' depths err with it. The edges' error also passes into the formation energies of charged states, and of those with a shallow or localised carrier.", "The remaining notes are on the crystal's structure and ground state.", "In a wide-gap oxide of Ti, V, Nb, Ta, Mo or W, the gap in r²SCAN is typically 0 to 15% below the measured edge of absorption, by our tests."], "caution": "Some of these results are doubtful; see the notes after them.", "values": {"host_band_gap_eV": 4.88, "stable_charges": [1, 0, -1], "transition_levels": [{"charges": "+1/0", "above_valence_band_eV": 3.64, "below_conduction_band_eV": 1.24, "kind": "electron localised at the defect"}, {"charges": "0/-1", "above_valence_band_eV": null, "below_conduction_band_eV": null}], "formation_energy_with_fermi_level_at_valence_band_top_eV": {"+1": -2.22, "0": 1.42, "-1": 5.98}, "formation_energy_with_fermi_level_in_mid_gap_eV": 0.22, "growth_for_these_energies": {"favours_the_defect": "most", "chemical_potentials_from_elements_at_0_K_eV": {"H": -0.71}, "in_equilibrium_with": ["H₂ gas at 1000 K and 1 bar"]}, "unpaired_electrons": {"+1": 0, "0": 1, "-1": 0}, "capture_of_a_carrier": {"charge_before": 0, "captures": "hole", "zero_phonon_line_eV": 3.64, "relaxation_energy_eV": 1.05, "mean_phonon_energy_meV": 78, "huang_rhys_factor": 13.5, "classical_barrier_to_nonradiative_capture_eV": 1.59, "emission_peak_if_radiative_eV": 2.59, "emission_width_at_300_K_eV": 0.71}}, "structure": {"cell": {"a": 9.358, "c": 10.968}, "sites": [["Ca", "18f", 0.0415, 0.2697, 0.2057], ["W", "3a", 0, 0, 0], ["W", "3b", 0, 0, 0.5], ["O", "18f", 0.0261, 0.1773, 0.896], ["O", "18f", 0.0275, 0.1852, 0.4039]], "relaxed_in": "r²SCAN", "starting_structure": "a calculated one from the Alexandria database"}, "ground_state": {"method": "r²SCAN", "program": "our DFT code", "energy_above_hull_meV_per_atom": 0, "magnetic_order": "none"}, "notes_on_the_results": {"notes": ["Aligned by the mean electrostatic potential, HSE06's valence-band top lies 0.71 eV below r²SCAN's, and its conduction-band bottom 0.45 eV above r²SCAN's, whose gap is 3.71 eV with the supercell's settings. These values leave out spin–orbit coupling, which narrows the ground state's gap by 0.07 eV. Unless it is said below, a deep level stays put while those edges move, so its depth changes by that edge's shift.", "At the level (+1/0) the electron is localised on a single W (one with 6 O neighbours). Its energy is taken from the orbital that it fills, in the distorted cell with that orbital empty, since r²SCAN would spread it out, and moves with the conduction-band bottom from r²SCAN to HSE06. The level (0/−1) isn't settled, since if the localised electron comes out too deep, it comes out too near the conduction band. The crossing (+1/−1) doesn't depend on that, and lies 4.10 eV above the valence-band top.", "At a charge of +1, it has 1 O at 0.97 Å. At a charge of −1, it has 4 Ca at 2.23 to 2.32 Å and 6 O at 2.39 to 2.70 Å. At a charge of 0 the defect has the localised electron. 73% of its orbital is on one W, with 22% in all on three O nearby. The W's 6 bonds to O, of 1.83 to 2.24 Å, lengthen by between 0.00 and 0.11 Å.", "At a charge of 0 the defect can capture a hole from the valence-band top, which frees 3.64 eV. The atoms then move, by 1.7 amu^½ Å in mass-weighted distance, and give 1.05 eV to phonons, so the emission peaks at 2.59 eV. Of that relaxation, 0.34 eV is the correction for the cell's size, mostly for the ions' polarisation beyond it. The motion and its forces are only those within the cell. By the forces that set off that motion, the phonons' mean energy is 78 meV, and so the Huang–Rhys factor is 13. That makes the band 0.67 eV wide at half its height in the cold, and 0.71 eV at 300 K. The two states' parabolas cross 1.6 eV up, which is the classical barrier to capture without light. Any error in HSE06's gap passes into these energies. Stiff modes rule the phonons' mean energy, so the Huang–Rhys factor is a lower bound. The hole is taken from its band's edge, though by this method it first traps itself in this crystal, by 0.87 eV, which would lower the zero-phonon line by as much. In our tests in GaN, this method's emission peaks were 0.15 to 0.9 eV too low.", "By this method an electron also traps itself in the perfect crystal, by 0.63 eV, so no more than the rest of its depth binds it to the defect.", "These numbers aren't settled, and are only for information. Counted from the valence-band top, the runs put the level (0/−1) at 4.56 eV.", "H₂ is taken as no richer than at 1000 K and 1 bar, and all else is at 0 K. Steam and hydrogen's other gaseous compounds are counted only as solids at 0 K, so in a crystal that hydrogen reduces easily the true formation energy is higher. With the Fermi level less than 2.22 eV above the valence-band top its energy is below zero, so it would form until it had pushed the Fermi level back."], "on_the_method": {"known_error": "This sort of defect wasn't checked systematically, but donors' levels deeper than 0.1 eV were 0.4 eV from measured ones on average, and anion vacancies' 0.6 eV; formation energies were 0.5 eV off for Schottky and Frenkel pairs, nearly all in halides, and a like calculation of neutral oxygen vacancies was 0.8 eV off."}}, "run_times": {"this_property": ["Our DFT code, r²SCAN single point (20 atoms, 54 k-points): 12 s on 4 vCPUs (AMD EPYC).", "Our DFT code, HSE06 single point with band energies (20 atoms, 3×3×3 k-mesh, bands at 2 k-points): 48 s on 16 vCPUs (AMD EPYC).", "Our DFT code, r²SCAN single point with band energies (20 atoms, 81 k-points, bands at 4 k-points): 12 s on 4 vCPUs (AMD EPYC).", "Our DFT code, r²SCAN DFPT Γ-point phonons, permittivity and Born charges with their ground state (20 atoms, 54 k-points, further k-points of its own for the field's response): 42 s on 16 vCPUs (AMD EPYC).", "pydefect, finite-size charge corrections, 20 runs: 2 to 3 s each on 4 vCPUs (Intel Xeon), summing to 44 s.", "Its runs, timed or not, include those on the perfect crystal, and any on an element, but not those behind its hull of competing phases."]}}